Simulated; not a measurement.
{"material": "amorphous Si₀.₉P₀.₁O₂.₀₅ on GaN", "family": "amorphous insulators on GaN and silicon carbide", "design": {"channel": "GaN", "host": "Si", "guest": "P", "share": 0.1, "nitrogen": 0}, "what": "one cell of amorphous Si₀.₉P₀.₁O₂.₀₅", "formula": "O78P4Si34", "method": "Quenched from the melt with the learned potential PET-MAD, which also gave the vibrations, and relaxed with its cell in r²SCAN (our DFT code). The gap with vibrations is from one snapshot, so its difference from the gap at rest is noisy. A gap is at Γ. It passes over one filled level for every 20 anions, and up to as many empty ones that are spread over fewer than ten atoms. The optical permittivity is from r²SCAN in VASP.", "check_against_measurements": {"summary": "Barriers for holes were compared with 18 photoemission values from three groups, mostly of simple oxides on GaN. A change of insulator within one group's values was 0.63 eV off, against 1.03 eV for predicting no change, but among the metal oxides alone it was hardly better than predicting no change. Barriers for electrons failed the same check (1.6 eV off, no better than no change), and oxynitrides, the interface's own dipole and the other properties are unchecked.", "properties": {"barrier for holes": {"bar": "missed, with an error in a change of 0.63 eV, where 0.5 was allowed and predicting no change gives 1.03", "least_change_taken_as_resolved": "0.65 eV"}}, "failed": {"barrier for electrons": "an error in a change of 1.63 eV, against a bar of 0.50 and 1.60 for predicting no change"}}, "known_limit": "Against 12 measured cases on GaN and SiC, ten of this method's conduction edges were within about 0.8 eV, as often high as low. MgO's was about 3 eV too low, and that of an oxide of Al and Ti 1.5 eV too high. So a change in the barrier for electrons between insulators was no better than predicting none.", "caveats": ["By our own rule, a cell is partly crystallised if its cations' strongest Bragg peak is over half a perfect crystal's. Glassy ones have 0.15 to 0.4 of it, and some lie between.", "The hybrid's gaps of these glasses can miss those of real films by about 2 eV either way. Silica's is 9.9 eV against a measured 8.9 (Afanas'ev and Stesmans, 2000), and MgO's barriers on GaN are 2.3 eV for holes and 0.1 for electrons, against a measured 1.2 and 2.8 (Supardan and colleagues, 2019)."], "quench_ps": 13.8, "partly_crystallised": false, "density_g_cm3": 2.279, "optical_permittivity_zz": 2.157, "gap_ev": {"r2scan": 5.611, "hse06": 6.748, "dielectric_dependent_pbe0": 9.75, "dielectric_dependent_pbe0_with_vibrations": 9.311}, "cations": {"P": {"anions_around": 4.0, "median_bond_angstrom": 1.536}, "Si": {"anions_around": 4.029, "median_bond_angstrom": 1.619}}, "largest_force_left_ev_angstrom": 0.041, "structure_from_learned_potential": {"lattice_angstrom": [[11.919, 0.0, 0.0], [0.0, 11.919, 0.0], [0.0, 0.0, 11.919]], "sites_fractional": [["O", 0.8096, 0.0338, 0.2982], ["O", 0.4606, 0.2394, 0.469], ["O", 0.844, 0.2873, 0.2967], ["O", 0.9022, 0.7105, 0.3974], ["O", 0.0754, 0.5681, 0.7457], ["O", 0.5441, 0.541, 0.2692], ["O", 0.1541, 0.8481, 0.7532], ["Si", 0.1402, 0.426, 0.1983], ["O", 0.6217, 0.5938, 0.081], ["O", 0.9133, 0.9145, 0.4536], ["O", 0.498, 0.0846, 0.6228], ["O", 0.4921, 0.8479, 0.3502], ["O", 0.308, 0.1876, 0.999], ["O", 0.4368, 0.6631, 0.9656], ["Si", 0.0612, 0.2744, 0.9211], ["O", 0.0742, 0.4107, 0.9213], ["Si", 0.3854, 0.8061, 0.6781], ["Si", 0.1563, 0.8516, 0.6202], ["O", 0.1411, 0.474, 0.3249], ["O", 0.2066, 0.0103, 0.9031], ["O", 0.042, 0.8587, 0.927], ["Si", 0.0553, 0.2708, 0.5809], ["O", 0.3248, 0.0638, 0.4869], ["Si", 0.6802, 0.3607, 0.673], ["Si", 0.8046, 0.9861, 0.4241], ["O", 0.5789, 0.3913, 0.5881], ["Si", 0.5387, 0.697, 0.0465], ["O", 0.1299, 0.0723, 0.3923], ["O", 0.5679, 0.0721, 0.8242], ["Si", 0.0016, 0.7022, 0.0949], ["Si", 0.1177, 0.0796, 0.2602], ["Si", 0.883, 0.6094, 0.3089], ["O", 0.29, 0.8381, 0.2511], ["O", 0.9284, 0.0269, 0.9739], ["O", 0.5582, 0.5986, 0.7096], ["O", 0.9373, 0.2244, 0.9074], ["P", 0.9361, 0.2601, 0.2081], ["O", 0.4391, 0.4485, 0.4279], ["O", 0.6306, 0.2774, 0.7673], ["O", 0.6608, 0.1865, 0.2311], ["Si", 0.8237, 0.1674, 0.6128], ["O", 0.6291, 0.7854, 0.9893], ["Si", 0.5779, 0.6771, 0.5969], ["O", 0.0578, 0.371, 0.6711], ["O", 0.0351, 0.3272, 0.4571], ["P", 0.5784, 0.9415, 0.3536], ["O", 0.0747, 0.5318, 0.5346], ["O", 0.2264, 0.1313, 0.2006], ["O", 0.7374, 0.4719, 0.7283], ["Si", 0.4577, 0.0489, 0.7488], ["Si", 0.0461, 0.4593, 0.4246], ["Si", 0.6575, 0.5363, 0.1987], ["P", 0.6973, 0.7917, 0.8753], ["O", 0.1214, 0.7502, 0.1407], ["O", 0.7357, 0.1739, 0.9275], ["O", 0.5267, 0.0451, 0.4075], ["O", 0.5597, 0.6244, 0.4737], ["Si", 0.4487, 0.111, 0.5018], ["O", 0.4957, 0.7838, 0.6016], ["O", 0.0945, 0.808, 0.356], ["Si", 0.8515, 0.141, 0.9911], ["Si", 0.2266, 0.2238, 0.1012], ["O", 0.9139, 0.8079, 0.0826], ["O", 0.638, 0.3419, 0.3848], ["O", 0.3831, 0.6596, 0.3417], ["O", 0.0528, 0.7839, 0.5628], ["Si", 0.9907, 0.8016, 0.4437], ["Si", 0.6945, 0.6001, 0.7335], ["O", 0.1026, 0.2296, 0.0461], ["O", 0.6954, 0.4059, 0.1822], ["O", 0.171, 0.1994, 0.571], ["O", 0.1022, 0.9585, 0.2037], ["O", 0.6131, 0.9728, 0.233], ["Si", 0.9204, 0.8923, 0.9742], ["O", 0.6839, 0.9083, 0.4219], ["Si", 0.117, 0.5336, 0.9632], ["O", 0.7326, 0.6643, 0.8497], ["Si", 0.1926, 0.0809, 0.5116], ["O", 0.1446, 0.5142, 0.0994], ["O", 0.236, 0.5806, 0.9154], ["Si", 0.7167, 0.0651, 0.2032], ["O", 0.7665, 0.0531, 0.0836], ["O", 0.8091, 0.8547, 0.9007], ["O", 0.7854, 0.0882, 0.5081], ["O", 0.2827, 0.8123, 0.5869], ["O", 0.2424, 0.3394, 0.172], ["Si", 0.256, 0.1352, 0.8804], ["O", 0.2446, 0.471, 0.6459], ["O", 0.2582, 0.7995, 0.9406], ["Si", 0.1667, 0.8822, 0.8823], ["O", 0.7156, 0.6794, 0.6205], ["Si", 0.406, 0.7714, 0.2685], ["O", 0.4801, 0.754, 0.1569], ["O", 0.0038, 0.1578, 0.2463], ["O", 0.753, 0.601, 0.2704], ["O", 0.1556, 0.2173, 0.8387], ["O", 0.0124, 0.3621, 0.197], ["Si", 0.3201, 0.6853, 0.8958], ["Si", 0.5293, 0.3553, 0.4685], ["Si", 0.6747, 0.1558, 0.8108], ["Si", 0.1532, 0.8366, 0.2378], ["O", 0.7683, 0.1091, 0.7218], ["P", 0.1232, 0.4926, 0.6589], ["O", 0.1426, 0.9821, 0.5859], ["O", 0.4044, 0.9244, 0.7442], ["O", 0.8725, 0.2328, 0.102], ["O", 0.02, 0.6302, 0.9806], ["O", 0.3566, 0.1301, 0.7902], ["O", 0.926, 0.4981, 0.3725], ["O", 0.9528, 0.6243, 0.1946], ["Si", 0.4777, 0.5694, 0.3821], ["O", 0.7733, 0.2931, 0.5999], ["O", 0.6325, 0.841, 0.784], ["Si", 0.7056, 0.3064, 0.274], ["O", 0.357, 0.7088, 0.7674], ["O", 0.9582, 0.1797, 0.6104]]}, "structure_after_r2scan": {"lattice_angstrom": [[11.509, -0.252, -0.08], [-0.252, 11.934, -0.177], [-0.08, -0.177, 12.353]], "sites_fractional": [["O", 0.8049, 0.0464, 0.2971], ["O", 0.4633, 0.2291, 0.4531], ["O", 0.8419, 0.2881, 0.291], ["O", 0.8935, 0.709, 0.3966], ["O", 0.1178, 0.6031, 0.7129], ["O", 0.5278, 0.5306, 0.2733], ["O", 0.1364, 0.8726, 0.7523], ["Si", 0.1513, 0.4265, 0.2007], ["O", 0.6043, 0.5792, 0.088], ["O", 0.9263, 0.9211, 0.428], ["O", 0.4639, 0.0989, 0.6211], ["O", 0.4968, 0.8341, 0.3584], ["O", 0.3191, 0.1849, 0.0159], ["O", 0.428, 0.6659, 0.9689], ["Si", 0.0658, 0.2678, 0.9329], ["O", 0.0693, 0.4049, 0.9292], ["Si", 0.3778, 0.8013, 0.6815], ["Si", 0.1453, 0.8617, 0.6237], ["O", 0.152, 0.4837, 0.3197], ["O", 0.2057, 0.0115, 0.9159], ["O", 0.0336, 0.8542, 0.9279], ["Si", 0.0873, 0.2924, 0.571], ["O", 0.3172, 0.0528, 0.4589], ["Si", 0.6852, 0.3578, 0.667], ["Si", 0.8166, 0.9951, 0.4156], ["O", 0.576, 0.3771, 0.587], ["Si", 0.531, 0.6874, 0.0558], ["O", 0.11, 0.0845, 0.3935], ["O", 0.5832, 0.0624, 0.79], ["Si", 0.9942, 0.697, 0.0992], ["Si", 0.1117, 0.0805, 0.2647], ["Si", 0.8774, 0.6065, 0.3088], ["O", 0.2942, 0.8359, 0.256], ["O", 0.9199, 0.0175, 0.9993], ["O", 0.5451, 0.5855, 0.7], ["O", 0.9411, 0.2067, 0.9175], ["P", 0.9339, 0.2597, 0.2049], ["O", 0.4321, 0.4372, 0.4294], ["O", 0.6478, 0.2752, 0.763], ["O", 0.6433, 0.1852, 0.2406], ["Si", 0.8452, 0.179, 0.6082], ["O", 0.6333, 0.7703, 0.0047], ["Si", 0.5668, 0.669, 0.597], ["O", 0.1192, 0.3992, 0.6491], ["O", 0.0508, 0.3386, 0.4518], ["P", 0.5813, 0.9347, 0.3609], ["O", 0.0833, 0.5511, 0.5166], ["O", 0.2256, 0.1331, 0.2084], ["O", 0.7384, 0.4757, 0.7201], ["Si", 0.4533, 0.0507, 0.7426], ["Si", 0.0541, 0.4687, 0.415], ["Si", 0.6416, 0.5267, 0.2021], ["P", 0.6821, 0.7807, 0.8863], ["O", 0.1184, 0.7517, 0.1431], ["O", 0.7342, 0.155, 0.9203], ["O", 0.5355, 0.0313, 0.4278], ["O", 0.5537, 0.6198, 0.4741], ["Si", 0.4415, 0.106, 0.495], ["O", 0.4878, 0.7763, 0.6055], ["O", 0.0996, 0.7975, 0.3585], ["Si", 0.8438, 0.132, 0.9988], ["Si", 0.2347, 0.2228, 0.1126], ["O", 0.904, 0.797, 0.08], ["O", 0.6425, 0.35, 0.3873], ["O", 0.3718, 0.6502, 0.3438], ["O", 0.0368, 0.7955, 0.5613], ["Si", 0.9895, 0.8025, 0.4388], ["Si", 0.6847, 0.5981, 0.7307], ["O", 0.109, 0.2322, 0.0545], ["O", 0.6817, 0.3984, 0.1843], ["O", 0.1945, 0.2081, 0.5568], ["O", 0.0992, 0.9539, 0.2178], ["O", 0.601, 0.9702, 0.2432], ["Si", 0.9124, 0.8841, 0.9802], ["O", 0.6966, 0.9073, 0.417], ["Si", 0.1163, 0.5268, 0.9771], ["O", 0.7179, 0.6572, 0.8501], ["Si", 0.1897, 0.0838, 0.5019], ["O", 0.1574, 0.5107, 0.1036], ["O", 0.2273, 0.5781, 0.9149], ["Si", 0.7027, 0.068, 0.2083], ["O", 0.7439, 0.0598, 0.0892], ["O", 0.7994, 0.8499, 0.9016], ["O", 0.8128, 0.093, 0.506], ["O", 0.2685, 0.8084, 0.5969], ["O", 0.2557, 0.3412, 0.1807], ["Si", 0.2654, 0.1346, 0.8976], ["O", 0.2859, 0.5325, 0.5922], ["O", 0.2498, 0.8001, 0.9303], ["Si", 0.1592, 0.8856, 0.8803], ["O", 0.708, 0.683, 0.6288], ["Si", 0.404, 0.76, 0.275], ["O", 0.4771, 0.7419, 0.1659], ["O", 0.9991, 0.1561, 0.2361], ["O", 0.7424, 0.5944, 0.2725], ["O", 0.1675, 0.2187, 0.8559], ["O", 0.0179, 0.3614, 0.1989], ["Si", 0.313, 0.6863, 0.8931], ["Si", 0.5283, 0.3505, 0.4659], ["Si", 0.691, 0.1529, 0.7977], ["Si", 0.1531, 0.8339, 0.2442], ["O", 0.7941, 0.1194, 0.7144], ["P", 0.163, 0.5309, 0.6258], ["O", 0.1433, 0.9899, 0.5814], ["O", 0.3963, 0.9258, 0.7382], ["O", 0.8673, 0.2352, 0.1002], ["O", 0.0139, 0.6168, 0.9932], ["O", 0.3689, 0.129, 0.8124], ["O", 0.9275, 0.4977, 0.3651], ["O", 0.9462, 0.6236, 0.1976], ["Si", 0.4653, 0.5602, 0.3856], ["O", 0.7812, 0.2961, 0.5937], ["O", 0.6011, 0.8268, 0.8097], ["Si", 0.6985, 0.3069, 0.2763], ["O", 0.3551, 0.7085, 0.7717], ["O", 0.9825, 0.2096, 0.6139]]}, "run_times": ["r²SCAN and HSE06 on the channel's crystal in our DFT code (4 atoms): 11 s on 16 vCPUs (Intel Xeon).", "melt, quench and vibrations of the glass with PET-MAD, 6 runs (116 atoms): 1,612 to 3,331 s each on 4 vCPUs (AMD EPYC, Intel Xeon).", "r²SCAN relaxation of the glass in our DFT code, 6 runs (116 atoms): 200 to 483 s each on 16 vCPUs (AMD EPYC).", "levels of the glass in our DFT code, once with HSE06 and twice with dielectric-dependent PBE0, 6 runs (116 atoms): 255 to 432 s each on 16 vCPUs (AMD EPYC, Intel Xeon).", "melt and quench of the insulator on the channel with PET-MAD, 10 runs (299 atoms): 1,452 to 3,161 s each on 16 vCPUs (AMD EPYC).", "r²SCAN relaxation of the stack in our DFT code, 10 runs (389 atoms): 347 to 1,696 s each on 16 vCPUs (AMD EPYC, Intel Xeon)."]}